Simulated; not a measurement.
{"formula": "Y2BiO5", "space_group": "P2_1/c", "property": "surface energy and work function", "of": {"face": "(3 2 1)", "termination": "3 O (out of Y2O10), with YBi at 0.30 Å, Y2O7 (out of Y2O10) at 1.98 Å and YBi at 2.34 Å beneath it as cut"}, "method": {"name": "r²SCAN on a slab", "program": "dft", "known_error": "In our r²SCAN tests, work functions were 0.2 eV too low on average and up to 0.7 (37 faces of 16 crystals), and five elements' mean surface energies within 21% of measurement; compounds' are untested."}, "notes": ["The surface stress is rough: in our test on one face of a metal, it went from 0.8 to 1.9 N/m with the mesh and the thickness.", "The cut isn't flat, but goes round some atoms.", "The cut breaks 11.2 Y–O (2.28 to 2.56 Å) and 7.4 Bi–O (2.15 to 2.64 Å) bonds per nm², for the two new faces together.", "The slab is bare and stoichiometric. A learned potential (PET-OMat) chose its cut and starting positions, from which r²SCAN relaxed it, with its middle held. A reconstruction may have been missed, and no other thickness was tried.", "The values leave out spin–orbit coupling."], "caution": "Some of these results are doubtful; see the notes after them.", "values": {"surface_energy_J_per_m2": 0.77, "work_function_eV": 5.4, "tensile_surface_stress_averaged_over_directions_N_per_m": 1.6, "outer_atoms_move_out_from_slab_middle_A": {"O": {"least": -0.36, "greatest": 0.5}}}, "structure": {"cell": {"a": 9.365, "b": 7.313, "c": 6.683, "beta": 106.54}, "sites": [["Y", "4e", 0.0065, 0.1253, 0.2402], ["Y", "4e", 0.3408, 0.1295, 0.0418], ["Bi", "4e", 0.3313, 0.6189, 0.0568], ["O", "4e", 0.099, 0.127, 0.9463], ["O", "4e", 0.0993, 0.6202, 0.9709], ["O", "4e", 0.283, 0.6403, 0.3597], ["O", "4e", 0.2834, 0.1109, 0.3468], ["O", "4e", 0.4794, 0.1203, 0.7681]], "relaxed_in": "r²SCAN", "starting_structure": "a calculated one from the Alexandria database", "slab": {"atoms": 160, "thickness_A": 10.2, "surface_cell": {"a": 14.88, "b": 15.24, "gamma": 108.4}}}, "ground_state": {"method": "r²SCAN", "program": "dft", "energy_above_hull_meV_per_atom": 101, "magnetic_order": "none"}, "notes_on_the_results": {"notes": ["Relaxed in a learned potential, the crystal itself gains a little by distorting, which may have lowered this surface energy by up to 0.06 J/m².", "The slab has a gap of 0.15 eV, at whose middle the Fermi level is taken.", "The remaining notes are on the crystal's structure and ground state.", "The ground state's bands, in r²SCAN, touch or overlap only slightly, and that functional can close a real gap."]}, "run_times": {"this_property": ["The learned potential PET-OMat, first guess at the structure, which DFT may not use (32 atoms): 14 s on 4 vCPUs (AMD EPYC).", "The learned potential PET-OMat, screening and relaxations of candidate slabs, 6 runs: from 9 s (at most 128 atoms) to 16 min (at most 128 atoms, 14 faces) on 16 vCPUs, summing to 32 min.", "r²SCAN relaxation in a fixed cell, 6 runs (cell with vacuum): from 2.9 min (96 atoms, 12 k-points, 8 steps) to 21 min (128 atoms, 10 k-points, 28 steps) on 16 vCPUs (AMD EPYC), summing to 44 min.", "r²SCAN single point, 9 runs: from 81 s (32 atoms, 540 k-points) to 6.3 min (160 atoms, 16 k-points, cell with vacuum) on 16 vCPUs, summing to 33 min.", "r²SCAN single point with band energies, 4 runs (cell with vacuum): from 4.1 min (96 atoms, 30 k-points, bands at 14 k-points) to 8.5 min (160 atoms, 16 k-points, bands at 14 k-points) on 16 vCPUs (AMD EPYC), summing to 24 min.", "Together these used 35 vCPU-hours.", "These runs were for 6 cuts of its faces together."]}}